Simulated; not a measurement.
{"formula": "MgHg3Se4", "space_group": "P-43m", "property": "point defect", "of": {"defect": "F on Se's site"}, "method": {"name": "HSE06 supercell at one k-point, with the atoms held where r²SCAN+rVV10 left them after a search in PBEsol, and corrected for its size", "program": "VASP 6.6.1, with our DFT code for the band gap and the permittivities, and pydefect 0.10.1 for the correction"}, "notes": ["A shallow level's depth isn't the hybrid's own, since the model takes its mass and permittivity from the study in r²SCAN.", "The remaining notes are on the crystal's structure and ground state.", "The ground state's two gaps alone don't show whether spin–orbit coupling has inverted the bands."], "caution": "Some of these results are doubtful; see the notes after them.", "values": {"host_band_gap_eV": 0.77, "stable_charges": [1, 0], "transition_levels": [{"charges": "+1/0", "above_valence_band_eV": 0.77, "below_conduction_band_eV": 0.0, "kind": "shallow donor"}]}, "structure": {"cell": {"a": 6.089}, "sites": [["Mg", "1a", 0, 0, 0], ["Hg", "3c", 0, 0.5, 0.5], ["Se", "4e", 0.2437, 0.2437, 0.2437]], "relaxed_in": "r²SCAN+rVV10", "starting_structure": "a calculated one, made by putting other elements into a structure from the Materials Project or the Crystallography Open Database and relaxing it with the learned potential PET-OMat"}, "ground_state": {"method": "r²SCAN+rVV10", "program": "our DFT code", "energy_above_hull_meV_per_atom": 37, "magnetic_order": "none"}, "notes_on_the_results": {"notes": ["Charges from +1 to −1 were calculated, in a supercell of 48 atoms whose images lie 10.5 Å apart. There, at one mean-value k-point, away from Γ, VASP relaxed twelve defect structures with PBEsol, and then, with r²SCAN+rVV10, the best at each charge that the defect held. A relaxation stops, often at its first step in the second functional, once it is predicted to gain under 4 meV more in the first or 8 meV in the second, and that gain is counted. One that runs out of steps may have up to 50 meV left. The size correction (after Kumagai and Oba) uses a static permittivity of 18.2, from our DFT code's perturbation theory with r²SCAN. That functional gives this crystal a direct gap of only 0.33 eV, so the permittivity is a rough one, from a coarse k-mesh that avoids the points of high symmetry.", "VASP then ran HSE06 on two of the defect's structures and on the perfect cell, with the atoms held. Those are the states that were stable in r²SCAN or might become so, and the hybrid hasn't tested any other charge. The valence-band top is the perfect cell's highest level, moved by r²SCAN's step from its k-point to the true top, and the gap of 0.8 eV is HSE06's by our DFT code. These values leave out spin–orbit coupling, which narrows the ground state's gap by 0.10 eV.", "As the Fermi level rises through the gap, the defect's charge goes from +1 to 0. (+1/0) is shallow: no deeper state of its electron was found, and a hydrogen-like model with a calculated band mass of 0.072 free-electron masses binds it by under 0.01 eV. No negative state was found to be stable in the gap.", "Counting from the valence-band top, the study from r²SCAN+rVV10's energies, in the same gap, has (+1/0) shallow, under 0.01 eV from the conduction-band bottom by a hydrogen-like model.", "At a charge of +1, it has 1 Mg at 1.82 Å, where Se had 1 Mg at 2.57 Å and 3 Hg at 2.66 Å (of which 3 Hg are now 2.98 to 3.43 Å away), and lies 0.4 Å off the site.", "With so narrow a gap in r²SCAN the bands are far from parabolic, so the band mass is rough, and so is a shallow level's depth. Only the nearest neighbours are listed, so longer bonds may be left out.", "Another form of this crystal is 1 meV per atom lower, so this one may be unstable to a distortion that this supercell can't hold.", "The remaining notes are on the crystal's structure and ground state.", "In r²SCAN+rVV10, a gap as narrow as this crystal's is often half the real one, or less."], "on_the_method": {"known_error": "Twenty donors' levels were 0.13 eV from measured ones on average, but the eight deeper than 0.1 eV were 0.3 off and the worst 1.2."}}, "run_times": {"this_property": ["Our DFT code, r²SCAN single point, 2 runs (8 atoms): 5 s (54 k-points) and 7 s (256 k-points) on 4 vCPUs (AMD EPYC).", "Our DFT code, r²SCAN single point with band energies, 3 runs (8 atoms, 5×5×5 k-mesh): from 6 s (bands at 2 k-points) to 10 s (bands at 36 k-points) on 4 vCPUs (AMD EPYC), summing to 25 s.", "Our DFT code, HSE06 single point with band energies (8 atoms, 5×5×5 k-mesh, bands at 1 k-point): 47 s on 16 vCPUs (AMD EPYC).", "Our DFT code, r²SCAN single point with band energies (8 atoms, 5×5×5 k-mesh, bands at 4 k-points): 7 s on 4 vCPUs (AMD EPYC).", "Our DFT code, r²SCAN DFPT permittivity and Born charges with their ground state (8 atoms, 32 k-points): 3.6 min on 4 vCPUs (AMD EPYC).", "Our DFT code, r²SCAN DFPT Γ-point phonons with their ground state (8 atoms, 32 k-points): 11 min on 4 vCPUs (AMD EPYC).", "pydefect, finite-size charge corrections, 15 runs: 2 to 3 s each on 4 vCPUs (AMD EPYC), summing to 40 s.", "Its runs, timed or not, include those on the perfect crystal, and the semilocal search for the defect's structures."]}}